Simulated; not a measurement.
{"formula": "Hf2TaVGe2", "space_group": "Immm", "property": "orbital make-up of the electronic states", "method": {"name": "r²SCAN, with Löwdin's projections of the states", "program": "our DFT code", "known_error": "In our tests on 61 crystals, our DFT code and VASP agreed within 0.05 eV on a centre and 1 point on a share nine times in ten, but another choice of orbitals often changes a share by 10 to 60% of itself, and typically moves a centre by 0.1 eV, or by 0.3 for an early metal's d and 0.7 for a metal's p."}, "notes": ["Our DFT code projects the states on free atoms' orbitals, made orthogonal by Löwdin's method, and our own script averages over energy, so counts and shares are approximate.", "A shell's centre is the mean energy of the middle 80% of its filled states, over all its element's atoms, and its marks are the means around their 10% and 90% points. Its count includes its share of the bonds, so a formally empty shell has one too.", "Energies are from the Fermi level, and states are counted down to −17 eV. A shell may have gaps between its marks, so its centre is a mean and needn't be a level. Weight in a distant band can pull a mark far out, and the centre too.", "Densities of states are of both spins, and are converged to about 5%, except beside narrow peaks and in dips. Those at the Fermi level are averaged over about 0.1 eV, so beside a steep edge they take in its tail.", "The rest of the states lies in shells that aren't named, such as most elements' outer s, or in no orbital, as between the atoms. Most metals' empty p shells aren't projected on, so their neighbours' counts and shares take in part of that weight.", "These states are calculated without spin–orbit coupling, which would split Hf 5d and Ta 5d."], "values": {"filled_shells": {"Hf 5d": {"electrons_per_atom": 3.1, "centre_eV": -2.17, "lower_mark_eV": -6.6, "upper_mark_eV": -0.5}, "Ta 5d": {"electrons_per_atom": 4.1, "centre_eV": -2.17, "lower_mark_eV": -5.4, "upper_mark_eV": -0.6}, "V 3d": {"electrons_per_atom": 4.0, "centre_eV": -1.58, "lower_mark_eV": -3.9, "upper_mark_eV": -0.4}, "Ge 4s": {"electrons_per_atom": 1.3, "centre_eV": -9.48, "lower_mark_eV": -10.5, "upper_mark_eV": -6.6}, "Ge 4p": {"electrons_per_atom": 3.1, "centre_eV": -3.36, "lower_mark_eV": -5.4, "upper_mark_eV": -1.6}}, "states_at_the_fermi_level_per_eV_per_atom": 0.41, "mean_states_per_eV_per_atom_in_ranges_from_the_fermi_level": {"−1.5 to 0 eV": 0.82, "−0.3 to 0 eV": 0.47, "0 to 0.3 eV": 0.36, "0 to 1.5 eV": 0.51}, "shares_at_the_fermi_level_percent": {"Hf 5d": 37, "V 3d": 35, "Ta 5d": 18, "Ge 4p": 7, "the rest": 4}, "states_at_the_fermi_level_per_eV_per_atom_of_its_element": {"Hf 5d": 0.45, "Ta 5d": 0.44, "V 3d": 0.85, "Ge 4s": 0.003, "Ge 4p": 0.081}}, "structure": {"cell": {"a": 3.648, "b": 3.889, "c": 14.589}, "sites": [["Hf", "4i", 0, 0, 0.1772], ["Ta", "2b", 0, 0.5, 0.5], ["V", "2d", 0.5, 0, 0.5], ["Ge", "4i", 0, 0, 0.3682]], "relaxed_in": "r²SCAN", "starting_structure": "a calculated one from the Open Quantum Materials Database"}, "ground_state": {"method": "r²SCAN", "program": "our DFT code", "energy_above_hull_meV_per_atom": 0, "magnetic_order": "none"}, "notes_on_the_results": {"notes": ["Within 1.5 eV of the Fermi level the density of states, per eV and atom and averaged over about 0.1 eV, is highest (1.16) at −1.10 eV. It stays above half of that from −1.48 to −0.33 eV. Within 1.5 eV of the Fermi level it is lowest (0.27) at +0.50 eV."]}, "run_times": {"this_property": ["Our DFT code, r²SCAN single point with density of states (6 atoms, 10×10×10 k-mesh, 19×19×19 k-mesh for the density of states): 39 s on 16 vCPUs (AMD EPYC)."]}}